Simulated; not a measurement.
{"formula": "NbCoRh2", "space_group": "P4/mmm", "property": "magnetocrystalline anisotropy and orbital moments", "method": {"name": "r²SCAN with spin–orbit coupling, in the projected form, by second variation, summed by tetrahedra", "program": "dft", "known_error": "On 20 ferromagnetic metals in our tests, given their measured structures and orders, it had the measured easy direction for 16 and the anisotropy constant within a factor of two for 10, but another order can reverse its sign. r²SCAN has no unique form for spins that can tilt. On 60 random magnets with small cells, in the DFT code but with smearing, older PAW data and coarser k-meshes, the spin–orbit part in its multicollinear form, which we trust less, differed from the projected form's by a median of 21%, and had the other sign for 6. In the projected form, second variation came within 10% of self-consistent runs for 56 of the 58 of those that had both."}, "notes": ["The anisotropy is for 0 K, and includes the dipolar energy. We haven't tested the orbital moments against measurements.", "The remaining notes are on the crystal's structure and ground state.", "r²SCAN puts the magnetic metals Cr, Fe and Co too low in energy beside many of their compounds, so one that has been made can seem unstable, most of all where that element is among its competing phases.", "r²SCAN can give a metal moments that are too large, or that the real one lacks, and can choose the wrong order."], "caution": "Some of these results are doubtful; see the notes after them.", "values": {"anisotropy_constant_MJ_per_m3": 0.24, "anisotropy_energy_meV_per_magnetic_atom": 0.082, "easy_axis": "c", "hard_axis": "b", "direction_is_clear_of_the_k_point_error": true, "orbital_moments_μB": {"spins along c": {"Nb": -0.008, "Co": 0.074, "Rh": 0.008}, "spins along a": {"Nb": -0.006, "Co": 0.071, "Rh": 0.005}}}, "structure": {"cell": {"a": 3.86, "c": 3.725}, "sites": [["Nb", "1a", 0, 0, 0], ["Co", "1c", 0.5, 0.5, 0], ["Rh", "2e", 0, 0.5, 0.5]], "relaxed_in": "r²SCAN", "starting_structure": "a calculated one from the Alexandria database"}, "ground_state": {"method": "r²SCAN", "program": "dft", "energy_above_hull_meV_per_atom": 14, "magnetic_order": "antiferromagnetic", "kind_of_order_is_decided_in_this_method": false}, "notes_on_the_results": {"notes": ["In the calculated order, spins are parallel out to 3.73 Å, and opposed in 1/4 of the Co–Co pairs at 3.86 Å and in 1/4 at 5.36 Å. The real crystal's pattern can be another.", "Spin–orbit coupling is added to the collinear state by second variation. In r²SCAN the spin moments within atomic spheres are Nb ±0.24 and 0.00; Co ±1.67; Rh ±0.15, ±0.11 and 0.00 μB.", "The easiest direction is c. Spins along a cost 0.082 meV per magnetic atom more, and along b, the hardest, 0.113. The barrier between the first two is K = 0.236 MJ/m³, to within about 0.017 from the k-points and how they are summed. The order has less symmetry than the crystal, and this is for the domain whose spins are reversed by the shortest step along b and kept by that along a.", "In meV per magnetic atom, the energy along a less that along c is made of +0.069 from spin–orbit coupling in second variation with smearing, +0.008 from removing the smearing and +0.005 from the dipolar fields between the atoms (without a sample's shape). Half the change in each element's spin–orbit energy is Nb −0.022, Co −0.159, Rh +0.242. That splits what two elements cause together equally between them, and would add up to the first part if second order were exact.", "Orbital moments are means over a site's atoms, projected on orthogonalised (Löwdin) atomic orbitals, in second variation, and positive where parallel to the atom's spin.", "The elements' parts nearly cancel, so second variation may be far off a self-consistent result.", "The dipolar part is summed over the spin density of the run without spin–orbit coupling. It leaves out each atom's field on itself, taking an atom to be all the points that lie nearest to it.", "In its projected form, r²SCAN sees the spin density only along the direction that is being tested, so a tilt of the spins away from that direction has no exchange field.", "The finest k-mesh has 1,600 points. The directions' energies are summed on it by tetrahedra, which have no smearing but converge more slowly with the k-mesh. The density, the spin and orbital moments and the elements' shares have a Gaussian smearing of 0.1 eV. The PAW data and the cutoff, of 561 eV, are the defaults of the DFT code.", "The remaining notes are on the crystal's structure and ground state.", "The magnetic order is undecided, since the lowest states are too close to rank with confidence.", "In its magnetic order, a distortion strains the crystal by up to 0.4%, which is averaged out in the structure that is given."]}, "run_times": {"this_property": ["r²SCAN single point (16 atoms, 200 k-points, spin-polarised): 75 s on 8 vCPUs (Intel Xeon).", "NumPy and SciPy, dipolar sum over the spin density: 9 s on 8 vCPUs (Intel Xeon).", "r²SCAN single point with force-theorem magnetic anisotropy, continued from the converged state (16 atoms, 200 k-points, 1,600-point k-mesh for the non-self-consistent bands, spin-polarised): 10 min on 8 vCPUs (Intel Xeon).", "Together these used 95 vCPU-minutes."]}}